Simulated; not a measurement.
{"formula": "K3La(AsO4)2", "space_group": "P2_1", "property": "band gap under pressure", "method": {"name": "r²SCAN, from cells of slightly less and more volume with the shape and atoms relaxed, at 0 K", "program": "dft", "known_error": "In our tests of r²SCAN on nine mostly stiff crystals without moments, the gap's dE/d ln V was on average 1.0 eV from the measured one and its dE/dP 7 meV per GPa, though a soft crystal's error per GPa can be many times that."}, "notes": ["The remaining notes are on the crystal's structure and ground state.", "The gap in r²SCAN is typically 20 to 30% too narrow, by our tests."], "values": {"gap_slope_with_pressure_meV_per_GPa": 73.1, "gap_slope_with_log_volume_eV": -3.53, "least_direct_gap_slope_with_log_volume_eV": -3.36, "hydrostatic_bulk_modulus_GPa": 48.3}, "structure": {"cell": {"a": 7.618, "b": 5.882, "c": 9.946, "beta": 91.35}, "sites": [["K", "2a", 0.0088, 0, 0.1928], ["K", "2a", 0.1408, 0.5113, 0.407], ["K", "2a", 0.3062, 0.9878, 0.9171], ["La", "2a", 0.4908, 0.484, 0.7089], ["As", "2a", 0.2557, 0.4871, 0.0841], ["As", "2a", 0.301, 0.0143, 0.574], ["O", "2a", 0.0382, 0.4733, 0.0994], ["O", "2a", 0.2095, 0.9923, 0.4178], ["O", "2a", 0.2216, 0.2439, 0.6557], ["O", "2a", 0.2618, 0.7775, 0.6645], ["O", "2a", 0.318, 0.4828, 0.9217], ["O", "2a", 0.3335, 0.7299, 0.1562], ["O", "2a", 0.3504, 0.2623, 0.1649], ["O", "2a", 0.4831, 0.5706, 0.4489]], "relaxed_in": "r²SCAN", "starting_structure": "a calculated one from the Materials Project"}, "ground_state": {"method": "r²SCAN", "program": "dft", "energy_above_hull_meV_per_atom": 0, "band_gap_eV": 4.9, "magnetic_order": "none"}, "notes_on_the_results": {"notes": ["With 2% less and more volume (steps of 0.02 in ln V), and the shape and atoms relaxed, the pressure changes by +1.03 and −0.90 GPa, which is a bulk modulus of 48.3 GPa. Each 1% of volume changes a by 0.47%, b by 0.32% and c by 0.21%, and the angles too.", "The r²SCAN gap changes by +71 meV when squeezed and by −70 meV when stretched, so dE/d ln V is −3.53 eV and dE/dP is 73.1 meV per GPa.", "The least direct gap changes by +68 meV when squeezed and by −67 meV when stretched, so its dE/d ln V is −3.36 eV and its dE/dP is 69.6 meV per GPa."]}, "run_times": {"this_property": ["r²SCAN relaxation in a fixed cell, 9 runs (28 atoms, 90 k-points): from 41 s (4 steps) to 80 s (3 steps) on 16 vCPUs, summing to 8.7 min.", "r²SCAN single point with band energies, 3 runs (28 atoms, 24 k-points): from 20 s to 21 s (both of those: bands at 38 k-points) on 16 vCPUs (AMD EPYC), summing to 62 s.", "Together these used 2.6 vCPU-hours."]}}